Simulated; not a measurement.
{"formula": "Na2ZnSiO4", "space_group": "Pc", "property": "effective masses", "method": {"name": "r²SCAN without spin–orbit coupling or phonons, as the bare bands' conductivity masses, averaged over each edge's carriers at 300 K", "program": "The DFT code and BoltzTraP2 26.3.1", "known_error": "We have no test on bands as narrow as its holes', whose masses depend strongly on the functional, and whose real carriers often hop as small polarons, while in our tests the electrons' masses of 12 semiconductors were 8% off HSE06's."}, "notes": ["A carrier's mass is the harmonic mean over directions.", "The distance to the next band is the least at one k-point, among the states within 0.1 eV of the edge.", "Coordinates of k are in the reciprocal axes of the conventional cell.", "The remaining notes are on the crystal's structure and ground state.", "The gap in r²SCAN is typically 20 to 30% too narrow, by our tests."], "structure": {"cell": {"a": 5.234, "b": 5.447, "c": 8.751, "beta": 126.93}, "sites": [["Na", "2a", 0, 0.1836, 0], ["Na", "2a", 0.2597, 0.3223, 0.7552], ["Zn", "2a", 0.496, 0.188, 0.5058], ["Si", "2a", 0.7392, 0.3128, 0.2532], ["O", "2a", 0.0711, 0.2092, 0.4471], ["O", "2a", 0.4563, 0.2896, 0.28], ["O", "2a", 0.6291, 0.1584, 0.0613], ["O", "2a", 0.7904, 0.3976, 0.7258]], "relaxed_in": "r²SCAN", "starting_structure": "a measured one from the Crystallography Open Database"}, "values": {"electron_mass_mₑ": 0.44, "electron_masses_by_direction_mₑ": {"along b": 0.43, "across that direction": 0.45}, "electron_density_of_states_mass_mₑ": 0.44, "effective_density_of_conduction_states_at_300_K_per_cm3": 7.2e+18, "conduction_bottom_at": "Γ", "distance_to_the_next_conduction_band_eV": 3.17, "hole_mass_mₑ": 5.2, "hole_masses_by_direction_mₑ": {"along b": 3.3, "at 13° from the normal to the bc plane": 4.3, "at 13° from c": 24}, "hole_density_of_states_mass_mₑ": 9.9, "effective_density_of_valence_states_at_300_K_per_cm3": 7.8e+20, "valence_top_at": "zone-boundary point k = (0, 0.5, 0)", "distance_to_the_next_valence_band_eV": 0.0}, "ground_state": {"method": "r²SCAN", "program": "dft", "energy_above_hull_meV_per_atom": 0, "magnetic_order": "none"}, "run_times": {"this_property": ["r²SCAN single point with band energies, 5 runs (16 atoms, 54 k-points): from 11 s (bands at 78 k-points) to 27 s (bands at 320 k-points) on 16 vCPUs (AMD EPYC), summing to 87 s.", "r²SCAN single point with band energies, 2 runs (16 atoms, 54 k-points): 9 s (bands at 1 k-point) and 23 s (bands at 46 k-points) on 4 vCPUs (AMD EPYC).", "BoltzTraP2, band interpolation and Boltzmann transport (16 atoms, 5 bands, 594 irreducible k-points): 24 s on 4 vCPUs (Intel Xeon).", "Together these used 27 vCPU-minutes."]}}